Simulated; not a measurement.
{"formula": "Ba2YWO6", "space_group": "P4_2/m", "property": "dielectric response", "method": {"name": "r²SCAN+U (U = 3 eV on W) finite displacements for the vibrations and the Born charges, by forces and Berry phases, and HSE06 perturbation theory for the electronic permittivity, at 0 K, in its magnetic order and averaged over that order's domains", "program": "dft", "known_error": "In our tests of this method on magnetic insulators in which HSE06 gave a value, most of them with a U, the electronic permittivity was typically 5% from the measured one (12 crystals, whose mean errors reached 10%), and the static one typically 7% (15, many measured at room temperature, whose mean errors reached 21%), but no tested crystal had a moment on a 4d or 5d metal."}, "notes": ["The indices and the reflectance, at normal incidence, hold well below the gap and above the vibrations, and the polarisability is by Clausius and Mossotti's relation. A single permittivity is a mean over directions, and the single index and the reflectance follow from the mean electronic permittivity. The principal indices are listed lowest first, and the birefringence is their spread.", "Tensors have x along a and y in the plane of a and b, and a Born tensor is that of the atom at its site's listed position, with a row for each direction of the field. An element's sites are numbered in the structure's order.", "The listed frequencies are harmonic, at Γ and transverse, with each degenerate set given once. Stability away from Γ wasn't calculated.", "The values leave out spin–orbit coupling.", "The remaining notes are on the crystal's structure and ground state.", "The crystal's structure is within 0.1 Å of space group I4/m.", "The gap in r²SCAN+U may be too narrow, but a U on Mo or W can also open a gap in a crystal that is really a metal.", "The magnetic orders were compared without spin–orbit coupling, which is strong on W, and can change which is lowest.", "r²SCAN+U can choose the wrong magnetic order, or give one to a crystal that really has none.", "A U can give moments to a compound with one d electron that really has none, as it does the metal SrVO₃, and VO₂, whose ions really pair.", "With a U, an order of the d orbitals can distort a crystal far more than it really does."], "caution": "Some of these results are doubtful; see the notes after them.", "values": {"static_permittivity": 29.1, "electronic_permittivity": 4.92, "ionic_permittivity": 24.2, "refractive_index": 2.22, "principal_refractive_indices": [2.176, 2.176, 2.301], "birefringence": 0.125, "reflectance_below_the_gap": 0.143, "electronic_polarisability_Å3_per_formula_unit": 20.2, "static_permittivity_tensor": [[31.5, 0, 0], [0, 31.5, 0], [0, 0, 24.5]], "electronic_permittivity_tensor": [[4.74, 0, 0], [0, 4.74, 0], [0, 0, 5.3]], "born_charges_e": [{"site": "Ba1", "mean": 2.73, "tensor": [[2.73, -0.03, 0], [0.03, 2.73, 0], [0, 0, 2.73]]}, {"site": "Ba2", "mean": 2.75, "tensor": [[2.77, 0.07, 0], [-0.07, 2.77, 0], [0, 0, 2.72]]}, {"site": "Y", "mean": 4.72, "tensor": [[4.62, -0.36, 0], [-0.12, 4.75, 0], [0, 0, 4.8]]}, {"site": "W", "mean": 6.13, "tensor": [[6.49, -0.78, 0], [-0.76, 6.21, 0], [0, 0, 5.68]]}, {"site": "O1", "mean": -2.69, "tensor": [[-1.89, 0.12, 0], [0.1, -1.86, 0], [0, 0, -4.32]]}, {"site": "O2", "mean": -2.68, "tensor": [[-3.22, 1.24, 0], [1.17, -3.1, 0], [0, 0, -1.73]]}, {"site": "O3", "mean": -2.79, "tensor": [[-3.07, -1.38, 0], [-1.39, -3.4, 0], [0, 0, -1.91]]}], "infrared_active_frequencies_cm-1": [79, 81, 100, 103, 111, 189, 207, 222, 232, 245, 259, 279, 295, 332, 526, 541, 554], "permittivity_that_each_adds": [0.48, 0.01, 5.03, 3.33, 2.73, 3.08, 1.22, 0.02, 1.72, 1.37, 0.29, 2.0, 1.02, 0.03, 0.62, 0.3, 0.97], "other_optical_frequencies_cm-1": [43, 73, 75, 77, 99, 105, 127, 142, 202, 212, 238, 261, 322, 340, 373, 417, 516, 582, 589, 612, 698, 788, 813], "highest_polar_longitudinal_frequency_cm-1": 702}, "structure": {"cell": {"a": 5.934, "c": 8.49}, "sites": [["Ba", "2e", 0, 0, 0.25], ["Ba", "2f", 0.5, 0.5, 0.25], ["Y", "2c", 0, 0.5, 0], ["W", "2d", 0, 0.5, 0.5], ["O", "4i", 0, 0.5, 0.2625], ["O", "4j", 0.2436, 0.2203, 0], ["O", "4j", 0.2885, 0.7533, 0]], "relaxed_in": "r²SCAN+U (U = 3 eV on W)", "starting_structure": "a calculated one from the Materials Project"}, "ground_state": {"method": "r²SCAN+U", "program": "dft", "energy_above_hull_meV_per_atom": 0, "magnetic_order": "ferromagnetic", "kind_of_order_is_decided_in_this_method": false}, "notes_on_the_results": {"notes": ["Those differ slightly, which adds to the error of any difference between the runs, and can by itself fail a check.", "Perturbation theory here doesn't take r²SCAN with spin, so the electronic permittivity is HSE06's, on the same structure. The field's k-mesh was a little too coarse. So HSE06's response is corrected by half of the change that PBEsol+U shows from that mesh to a converged one, since HSE06's electronic permittivity changed by about that share in our tests. Uncorrected, the mean electronic permittivity is 4.91.", "Of the 24.2 that the ions add to the mean permittivity, 5.03 comes from the vibration at 100 cm⁻¹ (kinetic energy 41% Ba, 32% W and 18% O), 3.33 from that at 103 cm⁻¹ (46% W, 25% Ba, 18% O and 11% Y) and 3.08 from that at 189 cm⁻¹ (48% O and 45% Y). The lowest vibration that adds 0.1 or more is at 79 cm⁻¹ (82% Ba), and adds 0.48. The polar vibrations' mean frequency, weighted by what each adds and taken over inverse squares, is 134 cm⁻¹.", "The lowest optical vibration's kinetic energy is 98% O, and the highest one's 100% O.", "Where the gap without exact exchange is narrow or closed, as it is here, HSE06's electronic permittivity can be far off.", "The structure's symmetry forbids piezoelectricity.", "For comparison, the crystal was relaxed again and calculated wholly in PBEsol, with a U of 6.2 eV on W. Its volume there is 1.8% smaller. Its gap on the k-mesh is then 1.44 eV. That gives a mean electronic permittivity of 4.99 and a static one of 29.3, with the lowest vibration at 42 cm⁻¹. That relaxation, and any run in PBEsol with phonons or Berry phases, count in this record's times, but not in its values.", "The remaining notes are on the crystal's structure and ground state.", "The crystal's relaxation began in space group Pn-3 with 40 atoms in the primitive cell, and didn't keep that symmetry.", "The lowest calculated mixture of competing phases rests on the fitted energy of W, with which that metal's compounds are usually off by 0.1 eV for each of its atoms, and seldom by over 0.3. Alloys and other metal-rich compounds of W are left out in r²SCAN+U, and one of them might lower the mixture.", "The magnetic order is undecided, since the lowest states are too close to rank with confidence.", "The gap depends on the order: in r²SCAN+U and on the same k-points, another state, with opposed spins and no net moment, has a gap that is 0.21 eV wider."]}, "run_times": {"this_property": ["r²SCAN+U finite-difference Γ-point phonons with their ground state (20 atoms, 72 k-points, spin-polarised): 6.6 min on 16 vCPUs (AMD EPYC).", "r²SCAN+U single point with Berry-phase polarisation, 37 runs (20 atoms, 245 k-points, spin-polarised): 28 s to 3.9 min each on 16 vCPUs, summing to 76 min.", "HSE06 single point (20 atoms, 36 k-points, spin-polarised): 47 min on 16 vCPUs (Intel Xeon).", "HSE06 DFPT permittivity and Born charges with their ground state (20 atoms, 36 k-points, spin-polarised): 92 min on 32 vCPUs (Intel Xeon).", "PBEsol+U single point, 3 runs (spin-polarised): from 31 s (20 atoms, 150 k-points) to 67 s (40 atoms, 3×3×3 k-mesh) on 4 vCPUs (Intel Xeon 6975P-C), summing to 2.4 min.", "PBEsol+U single point, 2 runs (spin-polarised): 25 s (20 atoms, 150 k-points) and 35 s (40 atoms, 90 k-points) on 16 vCPUs (Intel Xeon).", "PBEsol+U search for the lowest filling of the orbitals (40 atoms, 4 k-points, spin-polarised, light settings): 11 min on 4 vCPUs (Intel Xeon 6975P-C).", "PBEsol+U single point with band energies, 2 runs (20 atoms, 150 k-points, spin-polarised): 18 s (bands at 99 k-points) and 27 s (bands at 10 k-points) on 16 vCPUs.", "PBEsol+U single point with band energies, 2 runs (20 atoms, 150 k-points, spin-polarised): 51 s (bands at 54 k-points) and 57 s (bands at 21 k-points) on 4 vCPUs (Intel Xeon).", "PBEsol+U DFPT permittivity and Born charges with their ground state (20 atoms, 36 k-points, spin-polarised): 5.1 min on 16 vCPUs (Intel Xeon).", "PBEsol+U DFPT permittivity and Born charges with their ground state (20 atoms, 72 k-points, further k-points of its own for the field's response, spin-polarised): 3.3 min on 16 vCPUs (Intel Xeon).", "PBEsol+U relaxation (40 atoms, 3×3×3 k-mesh, spin-polarised, 10 steps): 5.6 min on 4 vCPUs (Intel Xeon Platinum 8488C).", "PBEsol+U relaxation (40 atoms, 96 k-points, spin-polarised, 2 steps): 32 s on 16 vCPUs (Intel Xeon 6975P-C).", "PBEsol+U DFPT Γ-point phonons, permittivity and Born charges with their ground state (20 atoms, 72 k-points, further k-points of its own for the field's response, spin-polarised): 3.8 min on 16 vCPUs (Intel Xeon).", "Together these used 88 vCPU-hours."]}}